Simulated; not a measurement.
{"fragment": "NH2", "formula": "H2N", "covered_by": "CH3*, 7 in the cell, or 6.9 a nm²", "face": "Ru(0001)", "about": "Part of a network of reactions for the thermal atomic layer deposition of Ru on itself. The slab was cut from the crystal at rev-vdW-DF2's lattice (a = 2.711, c = 4.276 Å), and is 6.4 Å thick, with its lowest 50% of atoms held. In rev-vdW-DF2's tests of this slab with Cl, CO and an adatom, a finer k-mesh than the energies' moved an energy of adsorption by up to 0.01 eV (0.5%), a wider cell (where the site was the same) by 0.01 eV (0.6%), and more held layers by 0.07 eV (3.3%), where the percentages are of those energies' mean size.", "method": "Plane-wave PAW DFT in our DFT code. rev-vdW-DF2 made the structures and vibrations, from starts that learned potentials proposed, and r²SCAN+rVV10, optB88-vdW and RPBE are single points on those structures. optB88-vdW is close kin to rev-vdW-DF2, so their agreement shows little. RPBE has no dispersion, so it binds large fragments too weakly, to the slab and to each other. A star marks what is adsorbed. Energies are electronic, with no zero-point energy unless they say so. PET-MAD ran with D3 dispersion. The slab is Ru64, with its lowest 32 atoms held, in a cell of 1.02 nm² by 22.5 Å, with a dipole correction. Its k-mesh is 2×2 shifted for structures and 3×3 shifted for energies, which are extrapolated from a Gaussian smearing of 0.2 eV. Each energy had a search for lower electronic states. rev-vdW-DF2's also tested for a magnet, and the other methods have spin only where it found one. In a bond or a structure the slab's atoms are marked (s) and the layer's (l), and z is from the slab's highest atom under the layer alone. Atoms count as bonded within 1.22 times the sum of their covalent radii plus 0.1 Å, and hollows of different stacking aren't told apart. Wavenumbers are with the slab held still, so by the reduced mass the stretch of a bond to one of its atoms is too low, by up to about half where that atom is much the lighter. The layer is held still too, so the stretch of a heavy atom's bond to one of its light atoms can be several times too low. The layer's copies are spectators, and whatever the equation names is added to them. Every structure has that same count, which stay whole on the slab but are arranged anew, and its energy is taken against the layer alone, as its own search arranged it, which needn't be the lowest way. What is added can squeeze the spectators into the rest of a small cell, which can cost more than on a wide face at this coverage. Only a metal atom that is added, bare or in a complex, may bond to spectators, and not if one of its ligands is their like. Any other bond to one counts as another species, and so as another step. Whether such a layer would form, or last at a process's temperature, isn't tested here.", "the_layer_alone_in_rev-vdW-DF2": {"copies_by_their_bonds": {"C to 3 Ru": 4, "C to 1 Ru": 2, "C to 2 Ru": 1}}, "known_errors": ["Against 9 binding energies of H, O and small molecules on Ru, Rh and Ir, derived from measurements, the mean absolute error was 0.33 eV (29% of the mean size) in rev-vdW-DF2, 0.49 (43%) in r²SCAN+rVV10, 0.33 (29%) in optB88-vdW and 0.29 (25%) in RPBE. In rev-vdW-DF2, all of them were too strong. RPBE's error is mostly that of NH₃ and two alkanes, which it binds too weakly or not at all. In rev-vdW-DF2, 7 differences between them of over 0.2 eV (0.61 on average) were 25% off, and 100% had the right sign. So rev-vdW-DF2 missed our pass mark (0.2 eV and 25%, with differences under 50% off and 85% right in sign). Trends between faces are barely tested. No measured case had a halogen, a precursor or a large ligand, or was on Mo or a compound.", "That check is of clean faces. Among spectators only two values were checked, water's binding among O on Ru and CO's barrier to burning among O on Rh (with 0.44 of a layer, against the measured 0.5), and the mean absolute error was 0.18 eV (20% of the mean size) in rev-vdW-DF2, 0.33 (37%) in r²SCAN+rVV10, 0.18 (21%) in optB88-vdW and 0.27 (30%) in RPBE. These are too few for a pass.", "A lower arrangement may exist. A fragment that is no step's reactant has seldom had such a start.", "Of 161 random states and tops on covered faces, a search twice as long from another seed found one lower by over 0.1 eV for 29 (18%), by 1.12 eV at most, and only a higher one for 25. It found one for 1 of the 2 that had none.", "In 14 random cases with no spin in the narrower cells, VASP's r²SCAN+rVV10 gave the saddles' heights over their two ends within 0.008 eV of this program's on average (1.0% of their mean size), and 0.04 eV at worst."], "search": "The learned potential PET-MAD relaxed 72 starts, and then 48 changes to the lowest. Some were set aside, as a spectator broke up (16 starts); a spectator rose out of contact with the slab (1 start). Another learned potential relaxed the lowest again. DFT relaxed 4 of the proposed structures.", "reaction": "NH3(g) → NH2* + 0.5 H2(g)", "its_energy_eV": {"covered": {"rev-vdW-DF2": -0.22, "r²SCAN+rVV10": -0.26, "optB88-vdW": -0.28, "RPBE": 0.44, "range": "0.72 eV, 240% of their mean size (0.06 eV without RPBE)", "signs": "differ, but only by RPBE's"}, "clean": {"rev-vdW-DF2": -0.75, "r²SCAN+rVV10": -0.81, "optB88-vdW": -0.73, "RPBE": -0.18}}, "rise_from_the_clean_face_eV": {"rev-vdW-DF2": 0.53, "r²SCAN+rVV10": 0.56, "optB88-vdW": 0.45, "RPBE": 0.62, "range": "0.17 eV, 31% of their mean size (0.11 eV without RPBE)", "signs": "agree"}, "in_rev-vdW-DF2": {"bonded": "N to 2 Ru", "bonded_on_the_clean_face": "N to 2 Ru", "bonds_to_the_slab_Å": {"N1–Ru(s)": [2.07, 2.16]}, "own_bonds_Å": {"N1–H2": 1.02, "N1–H3": 1.02}, "bader_charge_e": -0.35, "bader_charges_e": {"N1": -1.03, "H2": 0.34, "H3": 0.34}, "work_function_eV": {"the_layer_alone": 4.08, "with_it": 4.02}, "wavenumbers_cm-1": "236 317 479 639 643 726 1499 3327 3404", "to_the_nearest_spectators_Å": ["H3–H(l) 1.96", "H2–H(l) 2.03", "H2–H(l) 2.40"], "structure_Å": "N1 0.00 0.00 1.68; H2 -0.01 0.84 2.26; H3 0.02 -0.80 2.32; Ru(s) -1.50 -0.08 0.14; Ru(s) 1.14 -0.02 -0.05; H(l) 0.30 -2.73 2.08; H(l) -0.10 2.87 2.14; H(l) -2.13 1.91 2.59"}, "run_times": ["a search for a fragment's layers with the learned potential PET-MAD (120 atoms): 2,572 s on 16 vCPUs (AMD EPYC).", "anneals by molecular dynamics, and relaxations with a learned potential, and not DFT (92 atoms): 92 s on one shared H100.", "relaxations with a learned potential, and not DFT, 2 runs (92 to 95 atoms): 1 to 4 s each on one shared H100.", "rev-vdW-DF2 relaxation of a slab in our DFT code, 8 runs (92 to 95 atoms): 46 to 232 s each on 16 vCPUs (AMD EPYC, Intel Xeon).", "rev-vdW-DF2 single point on a slab in our DFT code, with a search for lower electronic states, 3 runs (92 to 95 atoms): 49 to 265 s each on 16 vCPUs (AMD EPYC, Intel Xeon).", "a search for a fragment's poses with the learned potential PET-MAD (67 atoms): 60 s on 16 vCPUs (AMD EPYC).", "a search for a fragment's poses among spectators with the learned potential PET-MAD (95 atoms): 446 s on 16 vCPUs (AMD EPYC).", "r²SCAN+rVV10 single point on a slab in our DFT code, with a search for lower electronic states, 2 runs (92 to 95 atoms): 120 to 297 s each on 16 vCPUs (AMD EPYC, Intel Xeon).", "optB88-vdW single point on a slab in our DFT code, with a search for lower electronic states, 2 runs (92 to 95 atoms): 42 to 112 s each on 16 vCPUs (AMD EPYC, Intel Xeon).", "RPBE single point on a slab in our DFT code, with a search for lower electronic states, 2 runs (92 to 95 atoms): 34 to 43 s each on 16 vCPUs (AMD EPYC).", "rev-vdW-DF2 force constants of an adsorbate by finite differences in our DFT code (95 atoms): 344 s on 16 vCPUs (AMD EPYC)."]}